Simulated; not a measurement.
{"formula": "RbAgRe2O8", "space_group": "C2/m", "property": "refractive index and optical absorption", "method": {"name": "r²SCAN by independent particles, moved to HSE06's gap, without excitons, local fields, phonons or spin–orbit coupling", "program": "dft", "known_error": "In our tests on 54 crystals with direct gaps over 1.2 eV, it missed the refractive index measured below the gap by 3% on average, while Abbe numbers were about a quarter too high, and absorption near the edge was often only half the measured."}, "notes": ["If p, d or f levels of Re form a band edge, spin–orbit coupling mixes them, which can brighten a weak or forbidden transition, though not one that parity forbids, and can shrink the spread between polarisations.", "The onsets share the error of HSE06's gap. In our tests on 35 oxides of early transition metals to which it gave over 4 eV, HSE06's gap was always wider than the measured one, mostly an edge of absorption, by 1.0 eV on average.", "Coordinates of k are in the reciprocal axes of the conventional cell.", "The remaining notes are on the crystal's structure and ground state.", "r²SCAN puts Cu's and Ag's filled d levels too high, so such a compound's gap is typically 0.8 to 1.5 eV too narrow, and can close."], "caution": "Some of these results are doubtful; see the notes after them.", "structure": {"cell": {"a": 10.642, "b": 5.812, "c": 7.234, "beta": 113.5}, "sites": [["Rb", "2a", 0, 0, 0], ["Ag", "2d", 0, 0.5, 0.5], ["Re", "4i", 0.2159, 0, 0.6794], ["O", "4i", 0.1601, 0, 0.4201], ["O", "4i", 0.3929, 0, 0.7854], ["O", "8j", 0.1516, 0.2416, 0.7532]], "relaxed_in": "r²SCAN", "starting_structure": "a calculated one from the Alexandria database"}, "values": {"refractive_index_at_long_wavelengths": 1.9, "electronic_permittivity": 3.61, "refractive_index_at_589_nm": 1.95, "refractive_index_at_589_nm_by_polarisation": {"nearly perpendicular to the ab plane": 1.89, "at 5° from a": 1.97, "along b": 1.97}, "birefringence_at_long_wavelengths": 0.066, "birefringence_at_589_nm": 0.082, "abbe_number": 27, "onset_of_direct_absorption_at_1_per_μm_eV": 4.3, "onset_above_band_gap_eV": 0.08, "onset_of_direct_absorption_at_10_per_μm_eV": 4.66, "direct_absorption_at_589_nm_per_μm": 0, "efficiency_of_an_ideal_solar_cell_0.5_μm_thick_by_direct_absorption_percent": 0.0}, "ground_state": {"method": "r²SCAN", "program": "dft", "energy_above_hull_meV_per_atom": 39, "magnetic_order": "none"}, "notes_on_the_results": {"notes": ["Every transition is moved up by 1.23 eV, which makes the least direct gap 4.25 eV, as in HSE06. The band gap in HSE06 is 4.22 eV, and without phonons nothing is absorbed between the two.", "The transition across r²SCAN's least direct gap, at the zone-boundary point k = (0.5, 0.5, −0.5), is forbidden or nearly so: its Kane energy 2|p|²/m is under 0.01 eV. The first transition at that point whose mean Kane energy is 1 eV or more lies 1.77 eV higher.", "Some polarisation reaches 1 per μm at 4.27 eV, and at 4.70 eV all of them do, a spread of 0.43 eV. The first polarisation lies at 21° from a and the last nearly perpendicular to the ab plane, 76° apart.", "Up to 11 eV, the mean ε₂, smoothed by 0.1 eV, has 6 peaks, of which the lowest in energy and the most prominent are 2.2 at 4.8 eV, 6.7 at 6.6 eV, 4.3 at 8.7 eV and 5.4 at 10.0 eV.", "Spin–orbit coupling, which is left out, narrows the least direct gap by 0.06 eV, and may move the onsets by as much.", "The remaining notes are on the crystal's structure and ground state.", "The crystal's relaxation moved far from the starting structure."]}, "run_times": {"this_property": ["HSE06 single point with band energies (12 atoms, 48 k-points, bands at 4 k-points): 8 s on 16 vCPUs (AMD EPYC).", "r²SCAN single point with independent-particle optics (12 atoms, 100 k-points, 105 bands, k·p interpolation between the k-points): 41 s on 4 vCPUs (AMD EPYC).", "r²SCAN single point with independent-particle optics (12 atoms, 100 k-points, 1 k-point for the optics, 31 empty bands): 15 s on 4 vCPUs (AMD EPYC).", "Together these used 5.9 vCPU-minutes."]}}